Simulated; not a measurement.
{"formula": "KBaIrH6", "space_group": "F-43m", "property": "band gap", "method": {"name": "HSE06, without phonons or spin–orbit coupling, but for the values that name the coupling", "program": "dft", "known_error": "In our tests on nine compounds of Pd, Pt or Ir without moments, none an oxide, fluoride or chloride, HSE06 missed the measured gap by 0.3 eV on average, either way."}, "notes": ["If this gap lies between the filled and the empty d levels of Ir, excitations within that shell can absorb light far below it.", "The change that spin–orbit coupling makes to the gap is from HSE06 made self-consistent with it."], "structure": {"cell": {"a": 8.016}, "sites": [["K", "4a", 0, 0, 0], ["Ba", "4b", 0.5, 0.5, 0.5], ["Ir", "4c", 0.25, 0.25, 0.25], ["H", "24g", 0.0408, 0.25, 0.25]], "relaxed_in": "r²SCAN", "starting_structure": "a calculated one, made by putting other elements into a structure from the Materials Project or the Crystallography Open Database and relaxing it with the learned potential PET-OMat"}, "values": {"band_gap_eV": 4.37, "gap_type": "indirect", "valence_top_at": "Γ", "conduction_bottom_at": "X", "least_direct_gap_eV": 4.48, "least_direct_gap_at": "X", "band_gap_with_spin_orbit_eV": 3.99, "least_direct_gap_with_spin_orbit_eV": 4.13}, "ground_state": {"method": "r²SCAN", "program": "dft", "energy_above_hull_meV_per_atom": 0, "band_gap_eV": 3.38, "band_gap_with_spin_orbit_eV": 3.02, "magnetic_order": "none"}, "run_times": {"this_property": ["HSE06 single point (9 atoms, 4×4×4 k-mesh): 5 s on 16 vCPUs (AMD EPYC).", "HSE06 single point with band energies (9 atoms, 3×3×3 k-mesh, bands at 2 k-points): 7 s on 16 vCPUs (AMD EPYC).", "HSE06+SOC single point with band energies (9 atoms, 3×3×3 k-mesh, bands at 2 k-points): 25 s on 16 vCPUs (AMD EPYC).", "Together these used 9.9 vCPU-minutes."]}}